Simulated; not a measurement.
{"formula": "TiCuZn", "space_group": "P4/nmm", "property": "optical response and colour of a metal", "method": {"name": "r²SCAN", "program": "dft", "known_error": "In our tests on 21 metals, its reflectance near 633 nm missed the measured one by 4 percentage points in the median, but by 19 to 28 in copper, TiN and AuAl₂, and in an earlier test by 38 in VN."}, "notes": ["The spectrum is that of independent particles, without local fields or spin–orbit coupling. The free electrons' damping isn't calculated, but taken as 0.1 eV. The transitions between bands are smeared by 0.1 eV, and their lifetimes, which would smooth peaks and dips, are left out.", "A reflectance is a flat surface's at normal incidence, and the colour is that of its mirror reflection in daylight. They and ε are means over polarisations. The film is free-standing and has that mean ε, and the sunlight is AM1.5G. The sphere is far smaller than the wavelength, and a value for a range is a mean over photon energy.", "r²SCAN puts the filled d bands of Cu too high, so any transitions from them begin too low, in a true metal by some tenths of an eV.", "The lowest plasmon is taken as the first energy at which ε₁ rises through zero with an ε₂ under 2, or under 5 if that zero is sharp. The strongest peak of energy loss can lie far higher. Over 8 eV ε₁ often grazes zero, so the plasmon can be many eV wide, and another zero could have counted. Its energy hasn't been tested against measurement."], "caution": "The crystal's structure or ground state is in some doubt; see the notes after the results.", "values": {"unscreened_plasma_energy_of_free_electrons_eV": 5.04, "least_unscreened_plasma_energy_over_polarisations_eV": 4.13, "polarisation_of_plasmon_and_onset": "across c", "lowest_plasmon_eV": 14.53, "interband_onset_eV": null, "reflectance_percent": {"450 nm": 60, "550 nm": 67, "633 nm": 66, "650 nm": 65}, "permittivity_at_633_nm": {"ε1": -6.7, "ε2": 32}, "interband_ε2": {"0.5 eV": 37, "0.75 eV": 55, "1 eV": 31, "1.25 eV": 27, "1.5 eV": 34, "2 eV": 31, "3 eV": 11, "5 eV": 7.7}, "plasmonic_quality_−ε1/ε2_at_633_nm": 0.21, "colour_CIELAB": {"L*": 85, "a*": -2, "b*": 5, "C*": 5}, "sunlight_absorbed_by_an_opaque_piece_percent": 36, "daylight_through_a_10_nm_film_percent": 15, "width_of_hyperbolic_range_eV": 0.0, "absorption_of_a_small_sphere_in_water_um2_per_um3": {"400 to 700 nm": 14, "700 to 1350 nm": 4.2}, "mean_interband_ε2_from_800_to_2500_nm": 36}, "structure": {"origin_choice": 2, "cell": {"a": 2.956, "c": 9.668}, "sites": [["Ti", "2c", 0.25, 0.25, 0.0959], ["Cu", "2c", 0.25, 0.25, 0.7317], ["Zn", "2c", 0.25, 0.25, 0.4141]], "relaxed_in": "r²SCAN", "starting_structure": "a calculated one from the Alexandria database"}, "ground_state": {"method": "r²SCAN", "program": "dft", "energy_above_hull_meV_per_atom": 85, "magnetic_order": "none"}, "notes_on_the_results": {"notes": ["The free electrons' plasma energy is 5.04 eV (5.4 across c and 4.1 along c). The plasmon is given for light polarised across c, where the crystal conducts best. That polarisation's ε₁ first rises through zero at 1.23 eV, but with an ε₂ of 23 that is too damped to count as a plasmon. The lowest zero that is sharp, or has little loss, is the plasmon at 14.53 eV.", "Up to 8 eV, the mean ε₂ of the transitions between bands has local peaks of 55 at 0.8 eV, 36 at 1.7 eV, 18 at 3.8 eV and 10 at 5.5 eV. For light polarised across c, the ε₂ of the transitions between bands is already over 1 at 0.3 eV, the lowest energy that is looked at, so no onset is given. A clear window, in which it stays under 1 just above the plasmon, is looked for only where the plasmon lies under 5 eV.", "At 633 nm, by axis, ε is 0.28 + 34i across c and −21 + 28i along c. Depending on the polarisation, it reflects 62% across c and 74% along c, a contrast of 12 points.", "Between 0.5 and 5 eV, a small sphere of it in water absorbs with its most prominent peak at 3.16 eV, where its cross-section for each volume is 33 μm² per μm³ and ε is −3.2 + 7.4i for the polarisation that absorbs most. By 5 eV that cross-section has risen further, to 69. The sphere's plasmon needs ε₁ near −3.5 and a small ε₂.", "From 3.28 eV to 3.73 eV, ε₁ is negative for one polarisation and positive for another, and that is the widest of several such stretches. But to count as hyperbolic it has to be larger in size than ε₂ in both, and no such range is 0.05 eV wide. Within that stretch it comes nearest at 3.68 eV, where ε is −2.4 + 17i across c and 3.0 + 19i along c.", "The remaining notes are on the crystal's structure and ground state.", "Another structure of this formula, one from Alexandria in space group P-6m2, lies 31 meV per atom below the crystal."]}, "run_times": {"this_property": ["r²SCAN single point with independent-particle optics (6 atoms, 726 k-points, 363-point k-mesh for the optics, 81 bands, k·p interpolation between the k-points): 72 s on 4 vCPUs (Intel Xeon)."]}}